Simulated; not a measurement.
{"formula": "CrTaS4", "space_group": "P2/m", "property": "band gap", "method": {"name": "HSE06, without phonons or spin–orbit coupling", "program": "dft", "known_error": "In our tests on 44 magnetic insulators of 3d metals, HSE06 missed the measured gap, mostly an edge of absorption, by 0.7 eV on average, and was usually too wide."}, "notes": ["Whether the gap is direct is judged in the zone of the magnetic cell, which is twice as large as the crystal's primitive cell and folds its bands.", "HSE06 can open a false gap in a magnetic chalcogenide, pnictide or intermetallic compound of V, Cr, Fe, Co or Ni that is really a metal, or make a real gap far too wide: in one of our tests three times the measured one.", "HSE06 with spin–orbit coupling isn't set up here for magnets.", "Spin–orbit coupling, which is left out, may change this gap.", "The remaining notes are on the crystal's structure and ground state.", "r²SCAN+rVV10 can give a metal moments that are too large, or that the real one lacks, and can choose the wrong order."], "caution": "The crystal's structure or ground state is in some doubt; see the notes after the results.", "values": {"band_gap_eV": 0.22, "gap_type": "direct", "least_direct_gap_eV": 0.22, "band_gap_with_spin_orbit_eV": null}, "structure": {"cell": {"a": 5.83, "b": 3.44, "c": 6.241, "beta": 107.82}, "sites": [["Cr", "1a", 0, 0, 0], ["Ta", "1e", 0.5, 0.5, 0], ["S", "2m", 0.2507, 0, 0.7572], ["S", "2n", 0.2375, 0.5, 0.2344]], "relaxed_in": "r²SCAN+rVV10", "starting_structure": "a calculated one from the Alexandria database"}, "ground_state": {"method": "r²SCAN+rVV10", "program": "dft", "energy_above_hull_meV_per_atom": 12, "band_gap_eV": 0.0, "band_gap_with_spin_orbit_eV": 0.0, "magnetic_order": "antiferromagnetic"}, "notes_on_the_results": {"notes": ["The remaining notes are on the crystal's structure and ground state.", "The crystal lies 12 meV per atom above another structure of this formula, one built by analogy in space group C2.", "The ground state's bands, in r²SCAN+rVV10, touch or overlap only slightly, and that functional can close a real gap."]}, "run_times": {"this_property": ["HSE06 single point with band energies, 3 runs (12 atoms, 72 k-points, bands at 5 k-points, spin-polarised): 51 to 71 s each on 16 vCPUs (AMD EPYC), summing to 3.0 min.", "PBEsol+U single point, 6 runs (12 atoms, 12 k-points, spin-polarised): 8 to 11 s each on 4 vCPUs (AMD EPYC), summing to 60 s.", "PBEsol+U search for the lowest filling of the orbitals (12 atoms, 12 k-points, spin-polarised, light settings): 9 s on 4 vCPUs (AMD EPYC).", "Together these used 52 vCPU-minutes."]}}